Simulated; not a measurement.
{"formula": "Sr2MgGe2O7", "space_group": "P-42_1m", "property": "surface energy and band edges", "of": {"face": "(0 0 1)", "termination": "2 Sr, with 2 O at 1.16 Å beneath it as cut"}, "method": {"name": "r²SCAN on a slab, with HSE06 for the band edges that are marked so", "program": "dft", "known_error": "In our tests on ten faces, ionisation energies were on average 0.4 eV off in HSE06 and 0.8 in r²SCAN, and up to 1.1 and 1.7 too low (MgO), and seven faces' affinities 0.3 and 0.4 eV off on average, and up to 0.9 and 1.2; the surface energy is untested."}, "notes": ["The band edges are the crystal's own, and leave out the face's states in the gap.", "The cut parts a slightly buckled plane of atoms, and a face that ends in the whole plane can have very different values.", "The cut breaks 23.9 Sr–O (2.58 to 2.88 Å) bonds per nm², for the two new faces together.", "The slab is bare and stoichiometric. A learned potential (PET-OMat) chose its cut and starting positions, from which r²SCAN relaxed it, with its middle held. A reconstruction may have been missed.", "The remaining notes are on the crystal's structure and ground state.", "The gap in r²SCAN is typically 20 to 30% too narrow, by our tests."], "structure": {"cell": {"a": 8.175, "c": 5.318}, "sites": [["Sr", "4e", 0.1652, 0.6652, 0.4917], ["Mg", "2a", 0, 0, 0], ["Ge", "4e", 0.3572, 0.8572, 0.0505], ["O", "2c", 0, 0.5, 0.817], ["O", "4e", 0.3615, 0.8615, 0.7261], ["O", "8f", 0.0816, 0.1783, 0.7949]], "relaxed_in": "r²SCAN", "starting_structure": "a calculated one from the Materials Project", "slab": {"atoms": 72, "thickness_A": 16.0, "surface_cell": {"a": 8.18, "b": 8.18, "gamma": 90.0}}}, "values": {"surface_energy_J_per_m2": 1.05, "ionisation_energy_eV": 3.82, "electron_affinity_eV": -0.57, "ionisation_energy_hse06_eV": 4.6, "electron_affinity_hse06_eV": -0.9, "filled_surface_states_above_valence_top_eV": 0.15, "tensile_surface_stress_averaged_over_directions_N_per_m": -1.4, "outer_atoms_move_out_from_slab_middle_A": {"Sr": -0.43}}, "ground_state": {"method": "r²SCAN", "program": "dft", "energy_above_hull_meV_per_atom": 0, "magnetic_order": "none"}, "notes_on_the_results": {"notes": ["The slab's lowest empty level lies 1.0 eV below the crystal's conduction band. It isn't counted as a state of the face, since it is bound by under 0.7 eV, if at all, and so probably spreads into the vacuum."]}, "run_times": {"this_property": ["The learned potential PET-OMat, first guess at the structure, which DFT may not use (24 atoms): 9 s on 4 vCPUs (AMD EPYC).", "The learned potential PET-OMat, screening and relaxations of candidate slabs, 3 runs (at most 128 atoms): from 3.4 min (1 face) to 11 min (12 faces) on 16 vCPUs (AMD EPYC), summing to 20 min.", "r²SCAN relaxation in a fixed cell, 2 runs (4 k-points, cell with vacuum): 37 s (48 atoms, 4 steps) and 4.6 min (72 atoms, 5 steps) on 4 vCPUs (Intel Xeon).", "r²SCAN relaxation in a fixed cell, 4 runs (cell with vacuum): from 28 s (72 atoms, 4 k-points, 4 steps) to 2.1 min (120 atoms, 4 k-points, 9 steps) on 16 vCPUs (AMD EPYC), summing to 4.2 min.", "r²SCAN single point, 7 runs: from 12 s (24 atoms, 45 k-points) to 4.2 min (72 atoms, 9 k-points, cell with vacuum) on 4 vCPUs, summing to 7.5 min.", "r²SCAN single point, 5 runs (cell with vacuum): from 19 s (72 atoms, 9 k-points) to 2.0 min (120 atoms, 9 k-points) on 16 vCPUs (AMD EPYC), summing to 4.2 min.", "r²SCAN single point with band energies, 3 runs (cell with vacuum): from 42 s (72 atoms, 9 k-points, bands at 10 k-points) to 3.1 min (120 atoms, 9 k-points, bands at 14 k-points) on 16 vCPUs (AMD EPYC), summing to 5.8 min.", "r²SCAN single point with band energies, 2 runs (24 atoms, bands at 1 k-point): 15 s (16 k-points) and 21 s (36 k-points) on 4 vCPUs (AMD EPYC).", "HSE06 single point with band energies (24 atoms, 16 k-points, bands at 2 k-points): 24 s on 16 vCPUs (AMD EPYC).", "HSE06 single point (72 atoms, 4 k-points, cell with vacuum): 35 min on 32 vCPUs (AMD EPYC).", "HSE06 single point, 2 runs (48 atoms, cell with vacuum): 6.6 min (4 k-points) and 12 min (6 k-points) on 16 vCPUs (AMD EPYC).", "Together these used 34 vCPU-hours.", "These runs were for 3 cuts of its faces together."]}}